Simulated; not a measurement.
{"formula": "Sr5Sn2As6", "space_group": "Pbam", "property": "barrier to an atom's migration", "of": {"atom": "As", "mechanism": "interstitial", "path": "the easiest"}, "method": {"name": "r²SCAN+rVV10 in a supercell, on paths from nudged elastic bands in the learned potential PET-MAD", "program": "The DFT code, with UPET 0.3.1 and ASE 3.30 for the paths", "known_error": "For insulators' own interstitials we have compared only four barriers with measurements, and plain r²SCAN was 0.2 to 0.4 eV too low for F in three fluorites, and 0.06 for Ag in AgBr."}, "notes": ["The barrier is the least energy, above the lowest form of one isolated interstitial, at which the hops that were found join into an endless path. The energy to make the interstitial, its binding to other defects, and zero-point motion are left out.", "The supercell has 78 atoms and repeats every 12.5 Å, with the crystal's lattice held. The supercell is neutral, but its interstitial may pass charge to the crystal's bands, and a real one may be charged.", "The potential's own figures, the hops' lengths and the size corrections come from structures that the learned potential PET-MAD relaxed and DFT didn't. The potential was trained on r²SCAN.", "Each energy has its own size correction, for the strain between the defect and its periodic copies, which the potential finds in a cell of 312 atoms.", "For such a defect a potential can be much farther from DFT than for a simple ion in a salt.", "An element's sites are numbered in the order in which the structure lists them.", "The search follows a limited number of forms and hops, and can miss a lower path.", "Fixed settings of the search for hops, unless a run says otherwise: BFGS relaxes the defect's forms to 0.015 eV/Å or for 150 steps, whichever comes first. Each hop is first relaxed halfway along, in up to 5 of the roomiest ways past the atoms in between. Only hops that may bear on a barrier, and a few more, get a band, by one of those ways. Another way gets one only if its middle lies below that band's top, so a lower way can be missed. A band starts with 5 to 9 images between its ends, and has springs of 1 eV/Å² and the improved tangent. FIRE moves it to 0.3 eV/Å or for 25 steps, and then, with its top image climbing and looser limits for the others, to 0.04 eV/Å or for 80 steps. A band that passes a resting place is split there. A top image that hasn't settled is then moved on its own, by BFGS. A hop is given up if its ends relax to other places, if over 0.12 eV/Å is left on its top image, or if an atom jumps over 2.2 Å between images. In a larger cell BFGS relaxes each form and saddle to 0.01 eV/Å or for 110 steps, with a saddle kept from moving along its unstable mode, or along its band if none is found. It counts as lost there if its fastest atom's distance to one of its 4 nearest neighbours changes by over 0.3 Å. Any band still running 120 minutes into the search is stopped, and so is any relaxation at 180 minutes.", "Fixed settings of the denser bands in PET-MAD: up to 12 hops that still have no saddle, and may decide the easiest path or the barrier that was asked for, get such bands from two starts, and keep the lower. Those have 7 to 35 images between their ends, whatever number the run has set, and springs of 5 eV/Å². FIRE moves them whole for up to 250 steps, and only then do their top images climb, by BFGS. They are given up 220 minutes into the search, and in this potential the search's other two limits on time are 180 minutes longer than usual.", "Fixed settings of DFT's correction of a hop: it takes up to 10 quasi-Newton steps, which start from the potential's force constants and move no atom over 0.2 Å. They end once the next is predicted to change the energy by under 0.02 eV, or 0.06 after the last that is allowed, and that change is added. A saddle whose first forces reach 0.15 eV/Å (rms) is also tested by a step off it, if any step is left.", "The values leave out spin–orbit coupling."], "caution": "The crystal's structure or ground state is in some doubt; see the notes after the results.", "structure": {"cell": {"a": 12.466, "b": 14.123, "c": 4.248}, "sites": [["Sr", "2a", 0, 0, 0], ["Sr", "4g", 0.1213, 0.2417, 0], ["Sr", "4g", 0.1293, 0.5681, 0], ["Sn", "4h", 0.2143, 0.8955, 0.5], ["As", "4g", 0.1315, 0.8039, 0], ["As", "4h", 0.0768, 0.397, 0.5], ["As", "4h", 0.1702, 0.0774, 0.5]], "relaxed_in": "r²SCAN+rVV10", "starting_structure": "a measured one from the Crystallography Open Database"}, "values": {"barrier_eV": 0.85, "path_crosses_the_crystal": "along c", "hops_calculated_in_DFT": [{"between": "form A and form B", "atoms_move_by_Å": [1.63, 1.33], "saddle_above_the_lowest_form_eV": 0.85}], "neighbours_of_the_atom_that_moves_farthest": {"at_the_limiting_saddle": "2 As at 2.58 to 2.64 Å and 1 Sn at 2.93 Å", "nearest_other_atom_there": "As at 3.09 Å"}, "size_correction_in_the_barrier_eV": 0.01, "by_the_learned_potential_alone": {"barrier_eV": 0.94, "energies_along_the_limiting_hop_without_size_correction_eV": [0.0, 0.18, 0.66, 0.94, 0.67, 0.41, 0.32], "limiting_hop_bows_by_Å": 0.1}}, "ground_state": {"method": "r²SCAN+rVV10", "program": "dft", "energy_above_hull_meV_per_atom": 0, "magnetic_order": "none"}, "notes_on_the_results": {"notes": ["As the potential relaxes it, without DFT, the interstitial can rest in several forms. Form A is at (0.47, 0.20, 0.50), with 1 As at 2.38 Å, 2 more As at 2.92 Å and 4 Sr at 3.02 to 3.10 Å. Form B, which is 0.24 eV higher, is a pair of As atoms 2.43 Å apart, in place of one on a site of As1. Form C, which is 0.50 eV higher, is at (0.28, 0.17, 0.50), with 1 As at 2.35 Å, 2 more As at 3.21 Å, 4 Sr at 2.95 to 3.03 Å and 1 Sn at 3.24 Å. Form D, which is 0.71 eV higher, is at (0.04, 0.13, 0.50), with 1 As at 2.37 Å, 2 more As at 3.20 Å, 4 Sr at 2.94 Å and 1 Sn at 3.22 Å.", "The supercell's net moment is 1.0 μB with the interstitial at rest, and 0.0 at the saddle. Each was started from one pattern of spins, and other states of the spins or orbitals, which weren't searched, could shift the barrier.", "On the potential's interstitial and saddle, r²SCAN+rVV10 found forces of 0.09 eV/Å (rms). Relaxing them in r²SCAN+rVV10 moved atoms by up to 0.16 Å. That took 1 step for the interstitial and 1 step for the saddle.", "Of 33 candidate hops, the potential has a finished band for 15. The search dropped 7 of the 33 beforehand, for lying over about 5 eV halfway or for sliding to another resting place. With no correction for the cell's size, it has the limiting hop's top at 0.94 eV. The lowest hops that this calculation left to the potential are one from form A to form C, in which 2 atoms move together, by 4.23 and 1.95 Å, with its top at 1.21 eV; one from form B to form B, in which 3 atoms move together, by 1.82, 1.34 and 1.33 Å, at 1.24 eV; one from form B to form C, in which 2 atoms move together, by 2.32 and 1.33 Å, at 1.26 eV. Those with no finished band include one from form A to form B, in which 2 atoms move, by 5.45 and 1.33 Å, whose roughly relaxed middle lies at 1.62 eV.", "Joining hops into one network in all three directions takes 1.54 eV, by a calculation that rests partly on structures which only the potential relaxed.", "In the supercell the potential has 0.94 eV for the saddle that limits its own easiest path, and on the same structures, with no atom moved, a second potential, PET-OMat, has 0.62 eV.", "The remaining notes are on the crystal's structure and ground state.", "In r²SCAN+rVV10, a gap as narrow as this crystal's is often half the real one, or less."]}, "run_times": {"this_property": ["The learned potential PET-MAD, relaxations and nudged elastic bands for an interstitial's hops, then single points of the smaller cell in PET-OMat (79 atoms, at least 15 paths, minima and saddles relaxed again with 313 atoms): 46 min on 16 vCPUs (AMD EPYC).", "The learned potential PET-MAD, finite-difference Hessian to precondition DFT's steps, 2 runs (79 atoms): 55 to 69 s each on 4 vCPUs (AMD EPYC).", "r²SCAN+rVV10 single point, 4 runs (79 atoms, 2 k-points, spin-polarised): 41 to 66 s each on 16 vCPUs (Intel Xeon), summing to 3.6 min.", "Together these used 13 vCPU-hours."]}}